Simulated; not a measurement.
{"formula": "Ca3Mg2Al9", "space_group": "Immm", "property": "electric field gradients and quadrupole couplings", "method": {"name": "r²SCAN", "program": "dft", "known_error": "In our tests on 74 crystals, 83 quadrupole couplings of various elements lay typically 10% from the measured ones, and within 25% four times in five, though small ones can be far off."}, "notes": ["The gradients are for atoms at rest. Vzz is the tensor's principal value of largest size. A coupling is the size of eQVzz/h, for the isotope's tabulated quadrupole moment Q (Stone, IAEA, INDC(NDS)-0833, 2021). A site's number counts its element's sites in the structure's order."], "caution": "Some of these results are doubtful; see the notes after them.", "structure": {"cell": {"a": 4.485, "b": 9.906, "c": 13.411}, "sites": [["Ca", "2a", 0, 0, 0], ["Ca", "4i", 0, 0, 0.2986], ["Mg", "4h", 0, 0.1881, 0.5], ["Al", "2d", 0.5, 0, 0.5], ["Al", "8l", 0, 0.2795, 0.1446], ["Al", "8l", 0, 0.3665, 0.3385]], "relaxed_in": "r²SCAN", "starting_structure": "a calculated one from the Alexandria database"}, "values": {"sites": {"Ca1": {"Vzz_1e21_V_per_m2": -0.6, "asymmetry": 0.42, "isotope": "43Ca", "quadrupole_coupling_size_MHz": 0.594, "highest_NQR_line_MHz": 0.125}, "Ca2": {"Vzz_1e21_V_per_m2": -0.59, "asymmetry": 0.14, "isotope": "43Ca", "quadrupole_coupling_size_MHz": 0.579, "highest_NQR_line_MHz": 0.124}, "Mg": {"Vzz_1e21_V_per_m2": -0.4, "asymmetry": 0.24, "isotope": "25Mg", "quadrupole_coupling_size_MHz": 1.95, "highest_NQR_line_MHz": 0.577}, "Al1": {"Vzz_1e21_V_per_m2": -0.63, "asymmetry": 0.22, "Vzz_axis": "along a", "isotope": "27Al", "quadrupole_coupling_size_MHz": 2.23, "highest_NQR_line_MHz": 0.663}, "Al2": {"Vzz_1e21_V_per_m2": 1.66, "asymmetry": 0.29, "Vzz_axis": "at 77° to its shortest bond (to Al)", "isotope": "27Al", "quadrupole_coupling_size_MHz": 5.89, "highest_NQR_line_MHz": 1.74}, "Al3": {"Vzz_1e21_V_per_m2": 0.57, "asymmetry": 0.24, "Vzz_axis": "towards a neighbouring Al", "isotope": "27Al", "quadrupole_coupling_size_MHz": 2.03, "highest_NQR_line_MHz": 0.601}}}, "ground_state": {"method": "r²SCAN", "program": "dft", "energy_above_hull_meV_per_atom": 24, "magnetic_order": "none"}, "notes_on_the_results": {"notes": ["At Al1, a coarser mesh of k-points changes the gradient by 5%.", "At Al3, a coarser mesh of k-points changes the gradient by 5%.", "By Löwdin's projections, Al1's p orbital along the axis of Vzz holds 1.08 electrons, and the two across it 0.82 each on average; Al2's p orbital along the axis of Vzz holds 0.73 electrons, and the two across it 0.84 each on average; Al3's p orbital along the axis of Vzz holds 0.81 electrons, and the two across it 0.83 each on average. These counts move charge from anions to cations, so they compare only between sites with like neighbours, and to about 0.03 electron. In our tests such counts followed large changes of a gradient, but not always those of about 10%.", "At Ca1, Ca2 and Mg, a coarser mesh of k-points may change the gradient by up to a quarter, or by 0.04 × 10²¹ V/m² where it is small."]}, "run_times": {"this_property": ["r²SCAN single point with electric field gradients, 2 runs (14 atoms): 8 s (288 k-points) and 13 s (675 k-points) on 16 vCPUs (AMD EPYC).", "r²SCAN single point (14 atoms, 288 k-points): 9 s on 16 vCPUs (AMD EPYC).", "Together these used 8.0 vCPU-minutes."]}}